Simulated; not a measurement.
{"formula": "Nb2BAs", "space_group": "P6_3/mmc", "property": "electric field gradients and quadrupole couplings", "method": {"name": "r²SCAN", "program": "dft", "known_error": "In our tests on 74 crystals, 83 quadrupole couplings of various elements lay typically 10% from the measured ones, and within 25% four times in five, though small ones can be far off."}, "notes": ["The gradients are for atoms at rest. Vzz is the tensor's principal value of largest size. A coupling is the size of eQVzz/h, for the isotope's tabulated quadrupole moment Q (Stone, IAEA, INDC(NDS)-0833, 2021)."], "caution": "Some of these results are doubtful; see the notes after them.", "values": {"sites": {"Nb": {"Vzz_1e21_V_per_m2": -1.33, "asymmetry": 0.0, "isotope": "93Nb", "quadrupole_coupling_size_MHz": 10.3, "highest_NQR_line_MHz": 1.71}, "B": {"Vzz_1e21_V_per_m2": 0.06, "asymmetry": 0.0, "isotope": "11B", "quadrupole_coupling_size_MHz": 0.059, "highest_NQR_line_MHz": 0.03}, "As": {"Vzz_1e21_V_per_m2": -3.95, "asymmetry": 0.0, "Vzz_axis": "along c", "isotope": "75As", "quadrupole_coupling_size_MHz": 29.7, "highest_NQR_line_MHz": 14.8}}}, "structure": {"cell": {"a": 3.386, "c": 12.003}, "sites": [["Nb", "4f", "1/3", "2/3", 0.6006], ["B", "2a", 0, 0, 0], ["As", "2c", "1/3", "2/3", 0.25]], "relaxed_in": "r²SCAN", "starting_structure": "a calculated one from the Open Quantum Materials Database"}, "ground_state": {"method": "r²SCAN", "program": "dft", "energy_above_hull_meV_per_atom": 22, "magnetic_order": "none"}, "notes_on_the_results": {"notes": ["By Löwdin's projections, As's p orbital along the axis of Vzz holds 1.25 electrons, and the two across it 1.19 each on average. These counts move charge from anions to cations, so they compare only between sites with like neighbours, and to about 0.03 electron. In our tests an imbalance of under 0.2 electron followed the gradient poorly.", "At Nb and B, a coarser mesh of k-points may change the gradient by up to a quarter, or by 0.04 × 10²¹ V/m² where it is small."]}, "run_times": {"this_property": ["r²SCAN single point with electric field gradients (8 atoms, 4,032 k-points): 8 s on 16 vCPUs (AMD EPYC).", "r²SCAN single point with electric field gradients (8 atoms, 2,166 k-points): 19 s on 4 vCPUs (AMD EPYC).", "r²SCAN single point (8 atoms, 1,125 k-points): 14 s on 4 vCPUs (AMD EPYC).", "Together these used 4.3 vCPU-minutes."]}}